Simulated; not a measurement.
{"step": "Al(hfac)(CH3)2* → Al(hfac)(CH3)* + CH3*", "abbreviations": {"hfac": "hexafluoroacetylacetonate, C5HO2F6"}, "face": "Rh(100)", "about": "Part of a network of reactions for the thermal atomic layer deposition of Rh on itself. The slab was cut from the crystal at rev-vdW-DF2's lattice (a = 3.811 Å), and is 7.6 Å thick, with its lowest 60% of atoms held. In rev-vdW-DF2 its surface energy is 14% above that of the lowest face that was tried, (111). In rev-vdW-DF2's tests of this slab with Cl, CO and an adatom, a finer k-mesh than the energies' moved an energy of adsorption by up to 0.01 eV (0.6%), a wider cell (where the site was the same) by 0.007 eV (0.4%), and more held layers by 0.02 eV (1.1%), where the percentages are of those energies' mean size.", "method": "Plane-wave PAW DFT in our DFT code. rev-vdW-DF2 made the structures and vibrations, from starts that learned potentials proposed, and r²SCAN+rVV10, optB88-vdW and RPBE are single points on those structures. optB88-vdW is close kin to rev-vdW-DF2, so their agreement shows little, and RPBE has no dispersion, so it binds large fragments too weakly. A star marks what is adsorbed. Each fragment is alone in its cell on a clean face, where a film that grows is crowded and rough. Energies are electronic, with no zero-point energy unless they say so. The slab is Rh125, with its lowest 75 atoms held, in a cell of 1.82 nm² by 25 Å, with a dipole correction. Its k-mesh is 2×2 shifted for structures and 3×3 shifted for energies, which are extrapolated from a Gaussian smearing of 0.2 eV. Each energy had a search for lower electronic states. rev-vdW-DF2's also tested for a magnet, and the other methods have spin only where it found one. Wavenumbers are with the slab held still, so by the reduced mass the stretch of a bond to one of its atoms is too low, by up to about half where that atom is much the lighter. Reactants and products are each at their lowest found, and apart, from runs that aren't among those timed here. Free molecules and solids were relaxed in rev-vdW-DF2 too, in cells and meshes of their own, and each method has one cutoff for them and the slab. Atoms count as bonded within 1.22 times the sum of their covalent radii plus 0.1 Å, and hollows of different stacking aren't told apart.", "search": "The learned potential PET-MAD began 18 scans and 40 guesses with the bonds half made, and refined the lowest, which it also tried at 24 other places. Another learned potential climbed from 32 copies of the lowest tops. DFT tried 2 of the lowest paths, and a lower one may exist. Moves between sites and conformers are taken to be faster than the step. One calculator jumped between all these structures, which is the likely cause of any warning on its trajectory's energy.", "known_errors": ["Against 15 barriers of small molecules on Ru, Rh, Ir and NiAl, derived from measurements (three are those of functionals that match molecular beams, one of them RPBE), the mean absolute error was 0.41 eV (46% of the mean size) in rev-vdW-DF2, 0.50 (55%) in r²SCAN+rVV10, 0.35 (39%) in optB88-vdW and 0.16 (18%) in RPBE. On average rev-vdW-DF2 put the 7 from the gas 0.56 eV (77%) too low, the 5 splittings on the surface 0.29 eV (31%) too low and the 3 recombinations 0.28 eV (22%) too high. In rev-vdW-DF2, 29 differences between them of over 0.2 eV (0.87 on average) were 58% off, and 86% had the right sign. So rev-vdW-DF2 missed our pass mark (0.2 eV and 25%, with differences under 50% off and 85% right in sign). RPBE met it. Trends between faces are barely tested. No measured case had a halogen, a precursor or a large ligand, or was on Mo or a silicide.", "In all 26 whole reactions that were checked against tabulated enthalpies (of metal halides, carbonyls and RuO₄), all four methods put the way from the gaseous precursor to the film too far uphill, by a mean 1.6 to 1.9 eV a molecule (47% to 57% of the mean size). Their spread doesn't show this error, and how it's shared among the steps is unknown.", "A random 162 steps were searched again on PET-MAD alone, about three times as hard and from another seed. In rev-vdW-DF2 its top was over 0.1 eV lower (about 14% of a typical barrier) in 24, and that much higher in 11. Only 10 of the lower ones were converged saddles that lead to the products, and those were at most 0.5 eV lower.", "As a test of the program alone, VASP made r²SCAN+rVV10 single points on the same structures for 1099 steps of smaller fragments without spin. Its barriers differed from our DFT code's by a mean 0.004 eV (0.6% of their mean size), and by at most 0.03."], "outcome": "The top is a saddle that was converged on DFT's forces, with a negative curvature along its mode. DFT relaxations from its two sides gave the structures before and after it. Those could stop at 0.05 eV/Å, so either may be a shelf and no true minimum.", "top_above_the_reactants_eV": {"rev-vdW-DF2": 0.06, "r²SCAN+rVV10": 0.07, "optB88-vdW": 0.05, "RPBE": 0.05, "range": "0.02 eV, of values near zero (0.02 eV without RPBE)"}, "top_above_the_free_molecule_eV": {"rev-vdW-DF2": -2.69, "r²SCAN+rVV10": -3.55, "optB88-vdW": -2.62, "RPBE": 0.21, "range": "3.76 eV, 166% of their mean size (0.93 eV without RPBE)", "signs": "differ, but only by RPBE's"}, "reaction_energy_eV": {"rev-vdW-DF2": -0.66, "r²SCAN+rVV10": -0.61, "optB88-vdW": -0.7, "RPBE": -0.86, "range": "0.25 eV, 35% of their mean size (0.09 eV without RPBE)", "signs": "agree"}, "rates": {"about": "By transition-state theory, at kT/h over the highest in free energy of the top and the two sides, with no tunnelling, diffusion or count of equivalent paths. Where two fragments meet, a constant is per site, and is to be multiplied by both coverages. The adsorbate's atoms vibrate harmonically on a rigid slab, with imaginary modes and those under 50 cm⁻¹ raised to that, which understates the entropy of what is loosely bound.", "°C": [200, 300, 400], "forward": {"rev-vdW-DF2_zero_point_change_to_the_top_eV": -0.03, "rev-vdW-DF2_prefactor_over_the_top_at_300_°C_per_s": "8.6e+12", "log10_rate_constant_per_s": {"rev-vdW-DF2": [12.6, 12.7, 12.8], "r²SCAN+rVV10": [12.5, 12.6, 12.7], "optB88-vdW": [12.8, 12.8, 12.9], "RPBE": [12.7, 12.8, 12.8], "range": [0.3, 0.2, 0.2], "range_without_RPBE": [0.3, 0.2, 0.2]}}, "backward": {"rev-vdW-DF2_zero_point_change_to_the_top_eV": 0.0, "rev-vdW-DF2_prefactor_over_the_top_at_300_°C_per_s": "7.0e+11", "log10_rate_constant_per_s": {"rev-vdW-DF2": [4.2, 5.6, 6.5], "r²SCAN+rVV10": [4.6, 5.9, 6.8], "optB88-vdW": [3.9, 5.3, 6.3], "RPBE": [2.1, 3.8, 5.0], "range": [2.5, 2.1, 1.8], "range_without_RPBE": [0.7, 0.6, 0.5]}}, "from_the_gas": {"about": "Of an ideal gas that is trapped at every collision, and then either leaves or takes this step, on 15 sites a nm².", "collisions_per_site_and_s_at_10_Pa": [5000.0, 4500.0, 4200.0], "log10_chance_per_collision": {"rev-vdW-DF2": [0.0, 0.0, 0.0], "r²SCAN+rVV10": [0.0, 0.0, 0.0], "optB88-vdW": [0.0, 0.0, 0.0], "RPBE": [-10.1, -9.7, -9.4], "range": [10.1, 9.7, 9.4], "range_without_RPBE": [0.0, 0.0, 0.0]}}}, "in_rev-vdW-DF2": {"apart": {"Al(hfac)(CH3)2*": "Al to 4 Rh; C to 1 Rh (×4); O to 1 Rh (×2); C to 2 Rh", "Al(hfac)(CH3)*": "Al to 2 Rh; O to 1 Rh (×2); C to 1 Rh (×2); C to 2 Rh", "CH3*": "C to 2 Rh; H to 1 Rh"}, "along_the_path": {"before": {"eV_against_the_top_on_the_structures_mesh": -0.06, "parting_Al1–C6_Å": 2.28, "bonded": "Al to 4 Rh; C to 1 Rh (×4); O to 1 Rh (×2); C to 2 Rh"}, "top": {"eV_against_the_top_on_the_structures_mesh": 0.0, "parting_Al1–C6_Å": 2.77, "bonded": "Al to 4 Rh; C to 1 Rh (×4); O to 1 Rh (×2); C to 2 Rh"}, "after": {"eV_against_the_top_on_the_structures_mesh": -0.66, "parting_Al1–C6_Å": 3.4, "bonded": "Al to 3 Rh; C to 2 Rh (×2); H to 1 Rh; O to 1 Rh (×2); C to 1 Rh (×2)"}}, "at_the_top": {"bonds_to_the_slab_Å": {"Al1–Rh(s)": [2.46, 2.49, 2.58, 2.69], "C2–Rh(s)": [2.26], "C6–Rh(s)": [2.11], "O10–Rh(s)": [2.14], "C11–Rh(s)": [2.13], "C12–Rh(s)": [2.33, 2.46], "C14–Rh(s)": [2.16], "O15–Rh(s)": [2.16]}, "own_bonds_Å": {"Al1–C2": 2.14, "Al1–O10": 1.91, "O10–C11": 1.39, "C11–C12": 1.46, "C12–C14": 1.45, "Al1–O15": 1.89, "C14–O15": 1.39, "C14–C16": 1.53, "C16–F17": 1.35, "C16–F18": 1.36, "C16–F19": 1.35, "C11–C20": 1.53, "C20–F21": 1.35, "C20–F22": 1.35, "C20–F23": 1.36}, "bader_charge_e": -0.07, "bader_charges_e": {"Al1": 2.29, "C2": -0.53, "C6": -0.22, "O10": -1.17, "C11": 0.48, "C12": -0.1, "C14": 0.47, "O15": -1.19, "C16": 1.75, "F17": -0.64, "F18": -0.61, "F19": -0.64, "C20": 1.74, "F21": -0.64, "F22": -0.64, "F23": -0.61}, "work_function_eV": {"clean": 5.37, "with_it": 5.14}, "d_band_centre_of_the_bonded_atoms_when_clean_eV": -1.69, "largest_move_of_a_slab_atom_Å": 0.23, "wavenumbers_cm-1": "90i 41 58 62 64 67 74 99 109 126 145 157 178 188 202 219 221 254 277 278 289 322 353 375 377 386 427 451 484 495 510 514 562 574 584 608 623 635 662 677 694 734 763 788 868 956 985 1045 1059 1097 1101 1166 1174 1177 1194 1203 1223 1330 1348 1371 1383 1404 2716 2802 2878 2986 2990 3064 3087", "structure_Å": "Al1 0.00 0.00 1.68; C2 -1.26 1.54 2.46; H3 -0.63 1.10 3.29; H4 -2.28 1.24 2.71; H5 -1.09 2.61 2.61; C6 2.05 1.80 2.16; H7 3.16 1.88 2.18; H8 1.84 0.96 2.85; H9 1.63 2.73 2.57; O10 -1.28 -1.36 2.06; C11 -1.20 -2.75 2.07; C12 0.11 -3.39 2.12; H13 0.14 -4.37 2.59; C14 1.35 -2.64 2.14; O15 1.35 -1.25 2.12; C16 2.41 -3.11 3.13; F17 3.64 -2.62 2.85; F18 2.09 -2.68 4.38; F19 2.50 -4.46 3.18; C20 -2.22 -3.28 3.08; F21 -2.22 -4.63 3.14; F22 -3.48 -2.87 2.82; F23 -1.91 -2.83 4.33; Rh(s) 1.52 -0.99 -0.02; Rh(s) 1.43 1.69 0.14; Rh(s) -1.42 -1.03 -0.04; Rh(s) -1.29 1.70 0.21; Rh(s) -1.33 -3.65 0.15; Rh(s) 1.43 -3.63 0.22"}}, "notes": ["Whatever has over nine atoms other than H is in a wider cell than the rest. Each energy is taken against its own cell's clean slab.", "In RPBE the reactant lies above the free molecule at this structure, so that method's rates here mean little.", "No barrier was sought between the gas and its adsorbed state."], "run_times": ["a search for a fragment's poses with the learned potential PET-MAD (148 atoms): 2,218 s on 16 vCPUs (AMD EPYC).", "a search for a step's saddles with the learned potential PET-MAD (148 atoms): 2,078 s on 16 vCPUs (Intel Xeon).", "rev-vdW-DF2 search for a saddle and its ends in our DFT code, with the learned potential PET-MAD choosing the steps (148 atoms): 2,084 s on 16 vCPUs (AMD EPYC).", "rev-vdW-DF2 relaxation of a slab in our DFT code (125 atoms): 209 s on 16 vCPUs (Intel Xeon).", "a run of our DFT code that needed more memory, 2 runs (125 to 148 atoms): 400 to 912 s each on 16 vCPUs (AMD EPYC, Intel Xeon).", "rev-vdW-DF2 single point on a slab in our DFT code, with a search for lower electronic states, 2 runs (125 to 148 atoms): 434 to 1,073 s each on 32 vCPUs (AMD EPYC, Intel Xeon).", "r²SCAN+rVV10 single point on a slab in our DFT code, with a search for lower electronic states, 2 runs (125 to 148 atoms): 547 to 561 s each on 16 vCPUs (AMD EPYC, Intel Xeon).", "optB88-vdW single point on a slab in our DFT code, with a search for lower electronic states, 2 runs (125 to 148 atoms): 151 to 380 s each on 16 vCPUs (AMD EPYC).", "RPBE single point on a slab in our DFT code, with a search for lower electronic states, 2 runs (125 to 148 atoms): 285 to 395 s each on 16 vCPUs (Intel Xeon).", "rev-vdW-DF2 single point on a slab in our DFT code, with a search for lower electronic states (125 atoms): 210 s on 16 vCPUs (Intel Xeon).", "searches for saddles and their ends with a learned potential, and not DFT (148 atoms): 32 s on one shared H100.", "rev-vdW-DF2 force constants of an adsorbate by finite differences in our DFT code, 4 runs (148 atoms): 1,435 to 3,646 s each on 16 vCPUs (AMD EPYC, Intel Xeon)."]}